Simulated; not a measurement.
{"material": "amorphous In₅₆Si₂₅Sn₁₁Zn₈ oxide", "nominal_atomic_percent": {"In": 21.21, "O": 62.12, "Si": 9.47, "Sn": 4.17, "Zn": 3.03}, "how_its_cells_were_made": "The learned potential PET-MAD-S 1.6 cooled 6 melts of about 102 atoms (starting temperature 3400 to 3800 K) at 75 to 84 K/ps, with its pressure corrected to DFT's, to 45% of their starting temperature, and then to 300 K in a few ps. VASP, in r²SCAN+rVV10 without spin, then relaxed each glass's atoms and volume at 0 K. Springs kept the hot anions from pairing. So fast a quench leaves more disorder than a real glass has, and the composition may really crystallise or unmix.", "cells": 6, "density": {"method": "The volume that VASP's r²SCAN+rVV10 gave after the learned potential's quench.", "known_error": "It was 4% from the measured density (root mean square) in 45 oxide glasses and dense films.", "g_per_cm3": 5.61}, "thermal_conductivity": {"method": "Calculated by the harmonic theory of Allen and Feldman, in r²SCAN+rVV10 without spin, by our plane-wave PAW DFT code. That relaxed each cell's atoms again at its volume, to 0.003 eV/Å, and found its force constants by perturbation theory, at 500 eV and Γ. They were interpolated to 4×4×4 wavevectors, with the long-ranged forces of the Born charges. A mode's diffusivity sums its couplings to the others by the heat flux, and we gave that sum's delta function a Gaussian's standard deviation of 1.1 to 1.2 meV, which is four spacings of the lower half of the modes. The modes have Bose–Einstein statistics, and the structure is frozen at every temperature. Anharmonicity, the long free paths of sound waves, any electrons' heat and a film's interfaces are left out.", "known_error": "It usually reads low, and it failed its check on films. For about 55 bulk oxide glasses at room temperature, it gave a median 0.8 of the measured value, and 0.65 to 1.1 for eight in ten. About a quarter of those were measured as diffusivities, which we multiplied by our own heat capacities. For 19 oxide and nitride films the median was 0.8 too, but that range was 0.5 to 1.6, and it predicted the changes between one laboratory's films no better than assuming none. In–Zn and In–Ga–Zn oxides read 0.45 to 0.75, and no oxide of Hf or Zr could be checked. Other temperatures are nearly unchecked, and the cold values can be much lower still, as Si₃N₄'s was at 100 K.", "numerical_tests": "In tests on three to fourteen oxide cells each, other k-points, a higher cutoff or HSE06 moved the value at 300 K by under 2%. Twice the atoms moved Al₂O₃'s by 2%, and SiO₂'s by −1 ± 8%. VASP's force constants, with our own sum, agreed within 3% in two cells.", "at_300_k_w_per_m_k": 0.647, "its_standard_error_over_the_cells": 0.01, "by_cell_at_300_k_w_per_m_k": {"1": 0.67, "2": 0.638, "3": 0.659, "4": 0.608, "5": 0.614, "6": 0.69}, "thermal_diffusivity_at_300_k_mm2_per_s": 0.277, "by_temperature_w_per_m_k": {"100 K": 0.385, "150 K": 0.493, "200 K": 0.564, "250 K": 0.613, "300 K": 0.647, "400 K": 0.689, "500 K": 0.713, "600 K": 0.728}}, "minimum_thermal_conductivity": {"method": "Cahill and Pohl's formula, for comparison, with the speeds of sound from Voigt's averages of VASP's r²SCAN+rVV10 elastic constants. For those a learned potential proposed how the ions follow a strain.", "known_error": "For about 75 oxides and nitrides, the value at 300 K was a median 1.0 times the measured one, and 0.7 to 1.6 for eight in ten. Such cells' Young's moduli average about a fifth under the measured ones, so the speeds are probably a tenth low.", "longitudinal_and_transverse_speeds_km_per_s": [5.05, 2.52], "at_300_k_w_per_m_k": 0.91, "at_high_temperature_w_per_m_k": 1.0}, "thermodynamics": {"method": "Our harmonic sums over the same r²SCAN+rVV10 modes of our DFT code, at constant volume.", "known_error": "They weren't checked against measurements. They leave out anharmonicity, expansion, the glass transition and the configurational entropy.", "heat_capacity_j_per_g_k": {"100 K": 0.182, "150 K": 0.264, "200 K": 0.329, "250 K": 0.378, "300 K": 0.415, "400 K": 0.466, "500 K": 0.496, "600 K": 0.516}, "vibrational_entropy_at_300_k_j_per_k_and_mole_of_atoms": 20.0, "zero_point_energy_mev_per_atom": 73.3}, "vibrations": {"method": "Our sums over the same harmonic r²SCAN+rVV10 modes and Allen–Feldman diffusivities of our DFT code, with the cells pooled. A participation ratio is 1 where all atoms share a mode's energy equally.", "known_error": "They weren't checked against measurements. In four cells of various glasses, VASP's wavenumbers agreed within about 5 cm⁻¹ (root mean square). So small a cell describes the lowest band poorly, and overstates a localised mode's participation ratio.", "columns": ["per cent of the modes", "their mean diffusivity in mm²/s", "per cent of the conductivity at 300 K", "their mean participation ratio at Γ", "per cent of the infrared intensity at Γ, by the Born charges of every cell"], "by_wavenumber_per_cm": {"0 to 100": [10.5, 0.523, 26.9, 0.24, 1.1], "100 to 200": [19.6, 0.371, 34.3, 0.34, 6.4], "200 to 300": [14.7, 0.237, 15.4, 0.36, 9.6], "300 to 400": [11.5, 0.165, 7.4, 0.27, 9.7], "400 to 500": [12.0, 0.18, 7.3, 0.26, 16.3], "500 to 600": [11.7, 0.169, 5.7, 0.23, 14.2], "600 to 700": [6.6, 0.109, 1.7, 0.11, 7.4], "700 to 800": [2.5, 0.038, 0.2, 0.05, 3.6], "800 to 900": [4.0, 0.056, 0.3, 0.07, 10.1], "900 to 1000": [4.8, 0.112, 0.6, 0.09, 14.5], "1000 to 1100": [1.9, 0.098, 0.2, 0.05, 5.9], "1100 to 1200": [0.3, 0.05, 0.0, 0.02, 1.2]}}, "dielectric_response": {"method": "Perturbation theory in r²SCAN+rVV10 by our DFT code, on a shifted 2×2×2 mesh, with the ions' part from the harmonic modes at Γ. One soft mode can dominate that part in a cell, so these are medians over every cell.", "known_error": "These weren't themselves checked against measurements. In 356 oxide cells both constants were a median 2% above those of a method in VASP, whose static constant erred by about 25% against measured oxides. That one was 1.6 to 1.8 times too high for five of nine films with much La or Zr, and only 0.4 to 0.6 of the four highest measured constants, those of Nb₂O₅, SrTa₂O₆, LaLuO₃ and a bismuth borate.", "electronic_dielectric_constant": 3.72, "static_dielectric_constant": 12.1, "mean_born_charges_e": {"In": 3.26, "O": -1.97, "Si": 3.27, "Sn": 3.87, "Zn": 2.1}}, "run_times": ["r²SCAN+rVV10 relaxation, perturbation theory with a field and Allen–Feldman sums in our DFT code, 6 runs (98 to 103 atoms): 499 to 751 s each on 16 vCPUs (AMD EPYC)."]}